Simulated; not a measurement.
{"formula": "V5Mn4Co", "space_group": "P4/mmm", "property": "Bader charges", "method": {"name": "r²SCAN, with Bader's analysis of the density", "program": "our DFT code", "known_error": "In our tests on over 100 crystals, our DFT code's and VASP's mean charges of an element differed by 0.01 e in the median, and by about 0.3 e at most, in perchlorates, where our DFT code's match a calculation with all the electrons."}, "notes": ["Sites are numbered by element in the order of the structure's list, and are given only where an element's atoms differ by 0.05 e or more.", "A Bader charge is not an oxidation state: in a salt it's usually smaller, and in an alloy it also counts how the atoms share the space.", "Our own script averages the atoms' charges, and gives any maximum of the density on a bond between two like atoms of a non-metal or metalloid to those atoms.", "Electrons between the atoms, as in an electride, count as an atom's unless the density has a maximum there.", "The remaining notes are on the crystal's structure and ground state.", "r²SCAN puts the magnetic metals Cr, Fe and Co too low in energy beside many of their compounds, so one that has been made can seem unstable, most of all where that element is among its competing phases.", "r²SCAN can give a metal moments that are too large, or that the real one lacks, and can choose the wrong order.", "r²SCAN's large moments on V made several metals' volumes over 5% too large in our tests."], "values": {"mean_charges_e": {"V": 0.68, "Mn": -0.61, "Co": -0.98}, "charges_of_unlike_sites_e": {"V1": 0.61, "V2": 0.62, "V3": 0.78}, "mean_basin_volumes_Å3": {"V": 11.1, "Mn": 14.7, "Co": 14.5}}, "structure": {"cell": {"a": 2.966, "c": 14.626}, "sites": [["V", "1a", 0, 0, 0], ["V", "2g", 0, 0, 0.2031], ["V", "2g", 0, 0, 0.4049], ["Mn", "2h", 0.5, 0.5, 0.1013], ["Mn", "2h", 0.5, 0.5, 0.303], ["Co", "1d", 0.5, 0.5, 0.5]], "relaxed_in": "r²SCAN", "starting_structure": "a calculated one from the Alexandria database"}, "ground_state": {"method": "r²SCAN", "program": "our DFT code", "energy_above_hull_meV_per_atom": 36, "magnetic_order": "ferrimagnetic"}, "run_times": {"this_property": ["Our DFT code, r²SCAN single point with Bader charges (10 atoms, 864 k-points, spin-polarised): 36 s on 16 vCPUs (AMD EPYC)."]}}